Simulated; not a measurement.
{"what": "Modifying a surface, as before an etch: added O, on bare Cu(110)", "coverage": "8 O atoms in the cell, which is 11.2 per nm², or 1 for each (1×1) cell of the unreconstructed face", "series": "The coverage changes, through 1, 2, 4, 6, 8, 12 and 16 in the cell.", "method": "Plane-wave PAW DFT in our DFT code, with a smooth cutoff centred on 570 eV, a Γ-centred 3×5 mesh, a dipole correction, and Gaussian smearing of 0.2 eV, extrapolated to zero. Slabs and gases were relaxed in r²SCAN+rVV10. RPBE and rev-vdW-DF2 are single points on the r²SCAN+rVV10 structures and lattice, and of those only rev-vdW-DF2 has dispersion. The cell keeps the untreated lattice, so a modified layer can be strained. Energies have no zero-point, thermal or spin–orbit terms, and none is a barrier. Each slab's energy had a search for lower electronic states, spin-polarised ones included. Each gas is the lowest of a few shapes, in each functional's own lowest spin, which needn't be the measured ground state.", "starting_surface": "Cu₆₄, over 71.7 Å². The slab was cut from the bulk crystal, with 8 atomic layers. The lowest 3 are held at the bulk's places.", "search": "Basin hopping with short anneals, on the learned potentials PET-MAD-XS and PET-MAD-S (1.6), which have no spin, tried 11,502 structures, with the added atoms on the surface, in its bonds and beneath it. From the lowest, 200 more were tried on another learned potential. The lowest structures at a lower coverage (repeated at other sites) and with other added elements were also tried here, first on a learned potential. The surface's own atoms could move, but none was added or lost. A structure didn't count if a molecule had come off, if two like added atoms had bonded, if one lay among the held atoms, or if it stood over 6 Å above the starting top. DFT calculated 22 of them and relaxed 9, with PET-MAD-S choosing the optimiser's steps. DFT ranked them without spin, apart from the few that had a search for lower states, and then tried 17 of the others again with spin. The lowest in this cell needn't be the real surface's form, nor one that it can reach.", "known_errors": "This kind's check against measurements passed for structures, and missed for energies and levels. In r²SCAN+rVV10, 25 bond lengths of adatoms on metals, Si and Ge were off by a mean 1.3% (0.03 Å), and the commonest site was right in all 30 layers, though for I on Ni(100) the lowest structure was a rebuilt one, and not the measured overlayer. It overbound H, O, Cl and I on metals by a mean 12% of the bond to the free atom (0.41 eV in 14 cases, against a mark of 8%), and by 28% in the four with a halogen. On those 14, rev-vdW-DF2 erred by 12% and RPBE by 5%. They take the lowest calculated coverage, which can be below the measured one. In r²SCAN+rVV10, eight changes of a work function, ionisation energy or electron affinity were off by a mean 38% (0.51 eV, against a mark of 25%), and 11 of 12 measured signs were right. The largest error was 87% (2.6 eV), for O on diamond, where the search found a rebuilt layer that the real surface needn't have. Against nine measured enthalpies of reactions among main-group gases, the bare electronic energies were off by a mean 2% (0.16 eV) in r²SCAN+rVV10, 8% in RPBE, 5% in rev-vdW-DF2 and 2% in HSE06. Against four of tungsten's fluorides, which also lack spin–orbit coupling, r²SCAN+rVV10 overbound by a mean 7% (0.9 eV). Removal energies haven't been checked against measurements, and aren't etch rates. They can jump by several eV between coverages, with how well the hole heals. Of about 1,600 whose remaining atoms another calculation also reached, a fifth were over 10% lower with the rest in its lowest known form. RPBE's removal energies can be far below the others'. In one test each on Si, TiN and HfO₂, relaxing the slabs in RPBE at its own volume raised them by 1, 5 and 19% (up to 0.65 eV), which closed under a fifth of that difference. A second search, twice as hard and from another seed, ended over 0.05 eV a cell above or below the first in 3 of 78 plain overlayers, and in 33 of 76 rebuilt layers. Those 33 differed by a median 3% of the mean reaction energy (0.04 eV), and four by over 10%. On the same structures and one k-point, VASP differed from our DFT code by a mean 0.7% in both 173 reaction energies (0.01 eV) and 100 removal energies (0.03 eV). Lower structures can still have been missed. A rebuilt layer's shift of levels depends on the structure that its search ended in, which all the methods share. In 76 such layers a second search moved it by a mean 22% (0.24 eV) in r²SCAN+rVV10, and by up to 2 eV, with a change of sign. It moved 78 plain overlayers' shifts by a mean 4%, and seven of those by 0.05 to 0.5 eV.", "doubts": ["Some of these results are doubtful; see the notes after them."], "lowest_structure_in_r²SCAN+rVV10": "Back bonds broken in the cell: 24. Added atoms that lie beneath a neighbour: 0.", "reaction_energies_eV (negative is downhill)": [{"reaction": "1/2 O₂(g) → O(surface)", "mean_from_the_starting_surface": {"r²SCAN+rVV10": -1.87, "RPBE": -1.19, "rev-vdW-DF2": -1.69}, "methods_on_its_sign": "they agree", "mean_from_6_to_8_in_the_cell": {"r²SCAN+rVV10": -1.21, "RPBE": -0.63, "rev-vdW-DF2": -1.13}}, {"reaction": "O(g) → O(surface)", "mean_from_the_starting_surface": {"r²SCAN+rVV10": -4.7, "RPBE": -4.09, "rev-vdW-DF2": -4.77}, "methods_on_its_sign": "they agree"}, {"reaction": "H₂O(g) → O(surface) + H₂(g)", "mean_from_the_starting_surface": {"r²SCAN+rVV10": 0.62, "RPBE": 1.17, "rev-vdW-DF2": 0.74}, "methods_on_its_sign": "they agree"}], "taking_off_an_atom": {"about": "The energy to take one atom of the surface into the gas, alone or with ligands from within 5 Å. PET-MAD-S ranked up to 12 unlike atoms that have enough within that reach, mostly with only their own and the nearest others, and DFT relaxed what the easiest of those left behind. That had no further search, so each value is an upper bound on its reaction's energy in this cell. A lone atom was taken from a modified site. Bonds and moves are net changes, since a like atom can drop into the hole. Only these products were tried.", "from_this_surface": [{"leaves_as": "Cu(g)", "its_unpaired_electrons_in_r²SCAN+rVV10": 1, "energy_eV": {"r²SCAN+rVV10": 4.87, "RPBE": 3.48, "rev-vdW-DF2": 4.23}, "methods_on_the_sign": "they agree", "bonds_cut": {"Cu–Cu": 9, "Cu–O": 1}, "net_bonds_gained_by_the_rest": {"Cu–O": 1}, "atoms_tried": 2, "largest_move_of_the_rest_Å": 0.44, "doubts": ["Some of these results are doubtful; see the notes after them."], "notes_on_the_results": {"doubts": ["It's magnetic in r²SCAN+rVV10 (1.9 μB over all atoms) but hardly or not at all in RPBE, so that may be r²SCAN's known excess of magnetism."]}}, {"leaves_as": "CuO(g)", "its_unpaired_electrons_in_r²SCAN+rVV10": 1, "energy_eV": {"r²SCAN+rVV10": 6.4, "RPBE": 4.65, "rev-vdW-DF2": 5.78}, "methods_on_the_sign": "they agree", "bonds_cut": {"Cu–Cu": 4, "Cu–O": 5}, "net_bonds_gained_by_the_rest": {"Cu–Cu": 3}, "its_ligands": "It had 1 of its 1 ligand already.", "atoms_tried": 2, "largest_move_of_the_rest_Å": 0.76, "doubts": ["Some of these results are doubtful; see the notes after them."], "notes_on_the_results": {"doubts": ["It's magnetic in r²SCAN+rVV10 (1.0 μB over all atoms) but hardly or not at all in RPBE, so that may be r²SCAN's known excess of magnetism."]}}], "from_the_starting_surface": [{"leaves_as": "Cu(g)", "its_unpaired_electrons_in_r²SCAN+rVV10": 1, "energy_eV": {"r²SCAN+rVV10": 4.51, "RPBE": 3.31, "rev-vdW-DF2": 3.91}, "methods_on_the_sign": "they agree", "bonds_cut": {"Cu–Cu": 7}, "atoms_tried": 3, "largest_move_of_the_rest_Å": 0.06}]}, "the_modified_layer": {"about": "All in r²SCAN+rVV10, as means over each group. For the surface's own atoms, two numbers are the values before and after the modification. Bonds are judged by distance. A back bond joins two of the starting surface's atoms, other than H and terminal groups, and counts as broken once it's 25% longer or another atom has gone into it. ICOHP (more negative for a stronger covalent bond, and not a bond energy) and the bond order ICOBI come from our DFT code's own, still provisional projection, and compare only between bonds of the same elements. Bader's charges are left out where their basins are in doubt. Löwdin's depend on the projection, and show only trends.", "added_atoms": [{"atoms": "8 O, bonded to 4 Cu", "height_over_those_Å": 0.44, "Bader_charge_e": -1.07, "Löwdin_charge_e": -1.02, "O–Cu": {"length_Å": 1.96, "range_Å": [1.91, 2.03], "ICOHP_eV": -2.07, "ICOBI": 0.26}}], "lowest_and_highest_added_atom_over_the_starting_top_Å": [0.63, 0.63], "mean_distance_to_the_nearest_like_added_atom_Å": {"O": 2.73}, "the_surface's_atoms": [{"atoms": "8 Cu, bonded to 1 O of the added atoms", "rise_Å": -0.07, "Bader_charge_e": [-0.01, 0.24], "change_of_Löwdin_charge_e": 0.18, "back_bonds_an_atom": {"before": 11.0, "kept": 9.0, "broken": 2.0}, "kept_back_bonds": {"to": "Cu", "length_Å": [2.521, 2.527], "ICOHP_eV": [-0.82, -0.79], "ICOBI": [0.107, 0.108]}}, {"atoms": "8 Cu, bonded to 3 O of the added atoms", "rise_Å": 0.67, "Bader_charge_e": [0.0, 0.81], "change_of_Löwdin_charge_e": 0.7, "size_of_the_Hirshfeld_moment_μB": [0, 0.2], "back_bonds_an_atom": {"before": 7.0, "kept": 4.0, "broken": 3.0}, "kept_back_bonds": {"to": "Cu", "length_Å": [2.488, 2.651], "ICOHP_eV": [-0.98, -0.52], "ICOBI": [0.151, 0.088]}}], "broken_back_bonds_in_the_cell": 24, "the_cell's_net_and_summed_absolute_moments_μB": {"after": [0.0, 1.9]}}, "levels_eV": {"work_function_before_and_after": {"r²SCAN+rVV10": [4.54, 4.78], "RPBE": [4.3, 4.54], "rev-vdW-DF2": [4.73, 5.05]}, "its_change": {"r²SCAN+rVV10": 0.24, "RPBE": 0.24, "rev-vdW-DF2": 0.32}}, "other_structures": {"others_that_r²SCAN+rVV10_relaxed_to_within_0.01_to_0.2_eV_a_cell": 2, "some_with_other_sites_or_bonds (which needn't be the next lowest)": [{"r²SCAN+rVV10_energy_above_this_one_eV_a_cell": 0.19, "added_atoms": "3 O bonded to 4 Cu, with at least one of those over 0.6 Å above it; 2 O bonded to 3 Cu; 2 O bonded to 5 Cu, with at least one of those over 0.6 Å above it; 1 O bonded to 4 Cu. Broken bonds of the surface's own: 22. New ones: 6."}, {"r²SCAN+rVV10_energy_above_this_one_eV_a_cell": 0.21, "added_atoms": "8 O bonded to 4 Cu. Broken bonds of the surface's own: 14."}, {"r²SCAN+rVV10_energy_above_this_one_eV_a_cell": 0.52, "added_atoms": "5 O bonded to 4 Cu; 2 O bonded to 3 Cu; 1 O bonded to 4 Cu, with at least one of those over 0.6 Å above it. Broken bonds of the surface's own: 18. New ones: 2."}]}, "structure": {"about": "Relaxed in r²SCAN+rVV10, in Cartesian Å, and without its 32 deepest atoms.", "cell": [[10.07, 0.0, 0.0], [0.0, 7.121, 0.0], [0.0, 0.0, 28.0]], "added": ["O 4.32 5.87 11.36", "O 9.35 5.87 11.36", "O 6.84 4.81 11.36", "O 5.75 2.31 11.36", "O 0.71 2.31 11.36", "O 8.27 1.25 11.36", "O 3.23 1.25 11.36", "O 1.80 4.81 11.36"], "others": ["Cu 4.96 4.05 11.39", "Cu 9.99 4.05 11.39", "Cu 5.11 0.49 11.39", "Cu 0.08 0.49 11.39", "Cu 7.47 6.63 11.39", "Cu 7.63 3.07 11.39", "Cu 2.44 6.63 11.39", "Cu 2.60 3.07 11.39", "Cu 1.20 1.79 9.52", "Cu 3.84 5.35 9.52", "Cu 6.23 1.79 9.52", "Cu 8.87 5.35 9.52", "Cu 8.75 1.77 9.52", "Cu 6.35 5.33 9.52", "Cu 1.32 5.33 9.52", "Cu 3.71 1.77 9.52", "Cu 7.56 3.56 8.28", "Cu 2.53 3.56 8.28", "Cu 7.54 7.12 8.28", "Cu 10.06 3.56 8.28", "Cu 2.51 7.12 8.28", "Cu 5.02 3.56 8.28", "Cu 5.05 0.00 8.28", "Cu 0.01 0.00 8.28", "Cu 6.30 1.78 7.05", "Cu 8.82 1.78 7.05", "Cu 8.80 5.34 7.05", "Cu 1.27 1.78 7.05", "Cu 3.78 1.78 7.05", "Cu 3.77 5.34 7.05", "Cu 6.29 5.34 7.05", "Cu 1.25 5.34 7.05"]}, "notes_on_the_results": {"doubts": ["It's magnetic in r²SCAN+rVV10 (1.9 μB over all atoms) but hardly or not at all in RPBE, so that may be r²SCAN's known excess of magnetism."]}, "run_times": ["r²SCAN+rVV10 relaxation of the starting surface in our DFT code, with other functionals' single points (64 atoms): 1,625 s on 16 vCPUs (AMD EPYC).", "r²SCAN+rVV10 relaxations of a gas in our DFT code, with other functionals' single points, 6 runs (1 to 3 atoms): 29 to 800 s each on 8 vCPUs (AMD EPYC).", "relaxations with the treatment undone, on the learned potential PET-MAD-S (1.6): 21 s on 32 vCPUs (Intel Xeon).", "r²SCAN+rVV10 relaxations of the surfaces that products leave behind, in our DFT code, with other functionals' single points, 2 runs (63 to 71 atoms): 877 to 3,129 s each on 32 vCPUs (AMD EPYC).", "basin hopping on the learned potentials PET-MAD-XS and PET-MAD-S (1.6), 2 runs (72 atoms): 908 to 946 s each on 16 vCPUs (AMD EPYC, Intel Xeon).", "random changes to structures, with no calculation: 7 s on 4 vCPUs (Intel Xeon).", "relaxations with a learned potential, and not DFT, 5 runs (72 atoms): 1 to 32 s each on one shared H100.", "r²SCAN+rVV10 relaxations of a coverage's candidates in our DFT code, with other functionals' single points, 4 runs (72 atoms): 1,216 to 5,053 s each on 32 vCPUs (AMD EPYC, AMD EPYC 9755)."]}